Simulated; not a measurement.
{"title": "The residual resistivity of amorphous Ru80C20", "composition, at.%": {"Ru": 80.0, "C": 20.0}, "series": ["The residual resistivity of amorphous Ru–C"], "method": "The Kubo–Greenwood formula, summed by our own script on the levels and velocities of plane-wave PAW DFT in VASP 6.6.1, in r²SCAN, PBEsol and LDA, all on structures that PBEsol relaxed at 520 eV on 2×2×2 k-points. Each method has one self-consistent run on each cell, on 8 other inequivalent k-points, at 400 eV, with a Gaussian smearing of 0.1 eV and the PBE PAW datasets C and Ru. The runs have no spin, and no moments were tried. A periodic cell conducts perfectly by itself, so each one's conductivity, as a mean over directions, was summed with an added scattering rate η of 0.1 to 0.5 eV (a Lorentzian's half width), and fitted to 1/(ρ + aη) + cη. The result is the cells' mean ρ, and the extrapolation is our own. The atoms are at rest, so it leaves out phonons, as well as grain boundaries, surfaces, spin–orbit coupling and localisation beyond the cell.", "structures found by": "Three glasses of 140 atoms in a cube were quenched on the learned potential PET-MAD-XS, which has no spin, with every mass set to 40 u. Each random packing was held at 4200 K for 4 ps, cooled to 1260 K at a fixed volume, in 20 ps, and then further at zero pressure. The learned potential PET-MAD relaxed its atoms, and PBEsol then relaxed those and its volume. That is a far faster quench than any real one, and a deposited film may be less dense, differently ordered, partly crystalline or of several phases.", "our tests": "We haven't tested the size of the glass's cell, or the speed of its quench.", "lab check": "This method missed its lab check on glasses. r²SCAN (or PBEsol, for one with moments) was off by a factor of 1.5 on average, where our limit for passing is 1.35, against the measured resistivities of 14 amorphous alloys of transition metals with Si, Al or N. It was too low for 12 of them, and sevenfold too low for the richest in Si. It also put two of Ti with Si in the wrong order, among three pairs that differ only in composition. All were of two elements, only one had N, and none had Cu, Ru, Rh, Ir, B, C, O or two transition metals.", "doubts": ["Some of these results are doubtful; see the notes after them."], "results": {"r²SCAN": {"the residual resistivity, in µΩ·cm": 98.2, "the same from each cell alone, µΩ·cm": [94.0, 105, 96.1], "the same from η of 0.2 to 0.6 eV, µΩ·cm": 97.3, "states at the Fermi level, per eV and atom": 0.83}, "PBEsol": {"the residual resistivity, in µΩ·cm": 96.8, "the same from each cell alone, µΩ·cm": [92.9, 103, 94.7], "the same from η of 0.2 to 0.6 eV, µΩ·cm": 95.9, "states at the Fermi level, per eV and atom": 0.88}, "LDA": {"the residual resistivity, in µΩ·cm": 96.4, "the same from each cell alone, µΩ·cm": [92.5, 102, 94.2], "the same from η of 0.2 to 0.6 eV, µΩ·cm": 95.5, "states at the Fermi level, per eV and atom": 0.88}}, "the methods' range, as % of their mean": 2, "each element's rough share of the states at the Fermi level within the atoms' spheres, in r²SCAN, %": {"Ru": 98, "C": 2}, "the relaxed cells, in PBEsol": {"density, g/cm³": 11.3, "shortest and typical distance from an atom of the first element to the nearest of the second, Å": {"C–C": [2.65, 3.0], "C–Ru": [1.92, 2.0], "Ru–Ru": [2.29, 2.55]}}, "the first cell": {"vectors, Å": [[11.944, 0.0, 0.0], [0.0, 11.944, 0.0], [0.0, 0.0, 11.944]], "atoms, Å": [["C", 7.1, 11.36, 7.01], ["C", 5.38, 0.26, 11.8], ["C", 9.04, 9.44, 3.17], ["C", 1.8, 2.14, 4.06], ["C", 6.8, 0.03, 3.06], ["C", 1.44, 6.27, 0.74], ["C", 6.99, 9.4, 10.12], ["C", 3.0, 11.83, 2.21], ["C", 5.15, 5.44, 6.39], ["C", 1.71, 0.74, 6.82], ["C", 7.84, 8.76, 7.16], ["C", 6.29, 5.34, 0.41], ["C", 2.11, 3.91, 9.8], ["C", 2.37, 10.22, 4.23], ["C", 4.78, 6.9, 3.82], ["C", 0.85, 7.5, 4.72], ["C", 9.98, 5.15, 6.74], ["C", 10.18, 0.21, 8.43], ["C", 0.35, 10.31, 0.79], ["C", 9.57, 10.24, 10.67], ["C", 11.14, 4.75, 11.38], ["C", 10.72, 0.21, 5.45], ["C", 7.39, 1.01, 10.13], ["C", 3.43, 6.48, 9.7], ["C", 3.22, 3.15, 1.16], ["C", 1.92, 9.34, 8.81], ["C", 6.71, 3.6, 3.38], ["C", 10.74, 9.03, 7.87], ["Ru", 1.27, 4.17, 4.25], ["Ru", 9.85, 4.21, 0.92], ["Ru", 9.91, 10.63, 6.81], ["Ru", 7.09, 1.7, 4.03], ["Ru", 1.77, 5.53, 8.7], ["Ru", 8.04, 11.45, 5.25], ["Ru", 0.18, 1.76, 5.16], ["Ru", 8.08, 8.32, 1.88], ["Ru", 6.11, 4.05, 7.55], ["Ru", 11.21, 2.85, 2.74], ["Ru", 1.99, 11.29, 8.31], ["Ru", 10.21, 1.58, 9.99], ["Ru", 6.12, 11.21, 10.23], ["Ru", 5.49, 8.68, 11.22], ["Ru", 1.33, 11.82, 3.55], ["Ru", 10.4, 3.27, 7.99], ["Ru", 2.88, 7.75, 8.13], ["Ru", 8.14, 6.03, 11.83], ["Ru", 10.72, 5.27, 3.21], ["Ru", 8.35, 8.69, 11.37], ["Ru", 1.37, 10.11, 10.72], ["Ru", 4.29, 9.52, 4.32], ["Ru", 3.33, 7.16, 1.28], ["Ru", 6.01, 8.83, 8.47], ["Ru", 9.79, 6.92, 9.92], ["Ru", 1.64, 2.3, 2.07], ["Ru", 7.92, 2.61, 8.77], ["Ru", 8.82, 9.23, 8.88], ["Ru", 5.47, 11.93, 5.0], ["Ru", 6.65, 10.35, 0.81], ["Ru", 8.73, 3.62, 3.59], ["Ru", 7.19, 3.84, 1.39], ["Ru", 5.08, 6.33, 11.1], ["Ru", 11.38, 8.69, 5.94], ["Ru", 11.52, 2.02, 0.31], ["Ru", 10.42, 10.51, 4.22], ["Ru", 4.92, 3.14, 2.76], ["Ru", 1.52, 11.88, 0.78], ["Ru", 5.12, 2.7, 5.43], ["Ru", 6.29, 9.64, 6.05], ["Ru", 5.24, 11.56, 7.76], ["Ru", 2.11, 6.19, 6.1], ["Ru", 10.37, 6.95, 1.03], ["Ru", 6.95, 9.93, 3.52], ["Ru", 9.56, 4.29, 10.2], ["Ru", 2.22, 2.31, 8.61], ["Ru", 6.76, 4.44, 10.18], ["Ru", 0.83, 6.52, 2.68], ["Ru", 3.99, 10.63, 0.04], ["Ru", 3.57, 4.31, 7.04], ["Ru", 4.0, 9.61, 6.97], ["Ru", 9.24, 1.79, 1.53], ["Ru", 1.93, 8.99, 5.79], ["Ru", 7.08, 6.97, 6.85], ["Ru", 6.91, 1.44, 6.66], ["Ru", 0.9, 8.36, 0.82], ["Ru", 6.71, 7.38, 3.96], ["Ru", 2.86, 7.44, 3.86], ["Ru", 2.38, 2.64, 11.32], ["Ru", 0.3, 8.1, 8.81], ["Ru", 5.04, 6.28, 8.44], ["Ru", 8.43, 5.14, 8.13], ["Ru", 4.61, 7.35, 5.9], ["Ru", 4.83, 3.85, 0.16], ["Ru", 4.61, 1.98, 7.91], ["Ru", 4.01, 1.25, 1.0], ["Ru", 0.92, 0.8, 10.28], ["Ru", 6.52, 4.94, 4.85], ["Ru", 4.24, 3.93, 9.54], ["Ru", 5.63, 1.95, 10.48], ["Ru", 11.62, 6.08, 5.58], ["Ru", 11.01, 8.78, 11.03], ["Ru", 3.02, 11.54, 5.73], ["Ru", 2.84, 7.98, 10.9], ["Ru", 11.16, 0.19, 2.11], ["Ru", 3.88, 5.1, 4.54], ["Ru", 0.44, 11.19, 6.05], ["Ru", 8.19, 11.93, 8.58], ["Ru", 0.87, 3.93, 6.82], ["Ru", 2.67, 5.34, 11.34], ["Ru", 8.66, 8.82, 5.3], ["Ru", 11.0, 11.4, 11.53], ["Ru", 10.61, 9.57, 1.63], ["Ru", 11.29, 5.58, 8.29], ["Ru", 8.92, 5.96, 5.07], ["Ru", 3.54, 0.48, 10.09], ["Ru", 8.13, 2.52, 11.35], ["Ru", 8.28, 3.5, 6.19], ["Ru", 2.77, 9.73, 2.17], ["Ru", 3.84, 9.88, 9.51], ["Ru", 8.68, 11.37, 2.22], ["Ru", 8.39, 5.93, 2.47], ["Ru", 0.24, 6.4, 10.96], ["Ru", 2.92, 4.82, 2.17], ["Ru", 9.55, 1.31, 6.67], ["Ru", 0.1, 3.51, 10.02], ["Ru", 9.69, 1.19, 4.02], ["Ru", 11.94, 1.17, 7.82], ["Ru", 6.69, 0.99, 1.26], ["Ru", 5.28, 8.53, 2.04], ["Ru", 10.62, 3.73, 5.31], ["Ru", 8.48, 11.84, 11.51], ["Ru", 4.94, 11.2, 2.48], ["Ru", 2.66, 2.26, 5.93], ["Ru", 5.47, 5.72, 2.28], ["Ru", 9.7, 7.32, 7.3], ["Ru", 0.51, 4.46, 0.98], ["Ru", 7.27, 7.0, 9.59], ["Ru", 0.61, 9.07, 3.43], ["Ru", 3.62, 1.25, 3.67], ["Ru", 11.42, 10.66, 8.99], ["Ru", 10.29, 7.76, 3.55]]}, "notes_on_the_results": {"doubts": ["A relaxation stopped early, with forces of up to 0.16 eV/Å and pressures of up to 0.2 GPa."]}, "run_times": ["melting and quenching, on the learned potential PET-MAD-XS, 3 runs (140 atoms): 832 to 1,277 s each on 4 vCPUs (AMD EPYC, Intel Xeon).", "relaxations with the learned potential PET-MAD, and not DFT, 3 runs (140 atoms): 24 to 56 s each on 4 vCPUs (AMD EPYC, Intel Xeon).", "PBEsol relaxation, in VASP, 7 runs (140 atoms): 1,053 to 4,554 s each on 32 vCPUs (AMD EPYC, Intel Xeon).", "r²SCAN single point with optical matrix elements, in VASP, 3 runs (140 atoms): 826 to 1,363 s each on 32 vCPUs (AMD EPYC).", "PBEsol single point with optical matrix elements, in VASP, 3 runs (140 atoms): 726 to 941 s each on 32 vCPUs (AMD EPYC, Intel Xeon).", "LDA single point with optical matrix elements, in VASP, 3 runs (140 atoms): 750 to 1,064 s each on 32 vCPUs (AMD EPYC, Intel Xeon)."]}